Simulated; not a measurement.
{"formula": "K2CrPu2Se6", "space_group": "C2/m", "property": "relaxed structure and formation energy", "method": {"name": "r²SCAN+rVV10", "program": "dft", "known_error": "On compounds of Pa to Cm in our tests, with or without rVV10, it missed over 50 measured formation enthalpies by 0.07 to 0.08 eV per atom and 147 volumes by 2.2% on average."}, "notes": ["A learned potential took the relaxation's first steps, and DFT finished it. No distortion of lower symmetry was looked for, except any that an order of spins or orbitals brings, so the crystal may be unstable against one.", "The values with spin–orbit coupling rest on a further run, with no atom moved and the spins started along c. All the others leave it out. With Pa to Cm we haven't tested the coupling's effect on the formation energy against measurement, and it can differ much between functionals and between programs.", "The hull is built from a list of measured and predicted phases of these elements, in the same method. Most of those were relaxed by a learned potential and then loosely by DFT, which in a few left the potential's cell as it was.", "In our tests the cohesive energies of 22 transition metals missed by 0.4 eV per atom on average, and a compound carries its elements' errors in proportion.", "In our tests the cohesive energies of Th to Cm missed by up to 1 eV per atom.", "The density takes Pu's mass number as 244.", "The states at the Fermi level are averaged over about 0.1 eV.", "A label such as Se1 counts that element's sites, in the structure's order.", "Our list of phases has no other structure of this formula, so none was compared.", "A partly filled 5f shell has several states in r²SCAN, and a calculation can end in one that is up to 0.1 eV per atom above the lowest, with another gap and another ranking of the magnetic orders.", "The moments on plutonium are the spins alone, without the orbital moment, which opposes the spin and is usually as large or larger. The real moments on plutonium, and their order, may be quite different, or they may vanish. With five 5f electrons plutonium's real moment is about 1 μB at most, and with six it is zero, so a larger spin here doesn't mean a larger real moment.", "Plutonium has no stable isotope, so this crystal is radioactive.", "Without a U, r²SCAN+rVV10 can turn an insulating sulfide or selenide with moments into a metal, as r²SCAN did GaV₄S₈ in our tests, though most such metals had no gap in HSE06 either.", "r²SCAN+rVV10 can give a metal moments that are too large, or that the real one lacks, and can choose the wrong order."], "caution": "Some of these results are doubtful; see the notes after them.", "structure": {"cell": {"a": 7.131, "b": 11.839, "c": 8.022, "beta": 107.06}, "sites": [["K", "4g", 0, 0.1749, 0], ["Cr", "2c", 0, 0, 0.5], ["Pu", "4h", 0, 0.3336, 0.5], ["Se", "4i", 0.2317, 0, 0.3033], ["Se", "8j", 0.2237, 0.1539, 0.6968]], "relaxed_in": "r²SCAN+rVV10", "before_relaxation": {"source": "a calculated one from the Alexandria database", "space_group": "C2/m", "cell": {"a": 7.031, "b": 12.006, "c": 8.194, "beta": 107.1}, "sites": [["K", "4g", 0, 0.1715, 0], ["Cr", "2c", 0, 0, 0.5], ["Pu", "4h", 0, 0.333, 0.5], ["Se", "4i", 0.2405, 0, 0.3085], ["Se", "8j", 0.2231, 0.1545, 0.6935]]}}, "values": {"formation_energy_eV_per_atom": -1.477, "energy_above_hull_meV_per_atom": 64, "cohesive_energy_eV_per_atom": 4.13, "band_gap_eV": 0.0, "states_at_fermi_level_per_eV_per_atom": 0.6, "unenhanced_sommerfeld_coefficient_mJ_per_K2_per_mol_of_atoms": 1.42, "density_g_per_cm3": 5.6, "volume_Å3_per_atom": 29.43, "magnetic_order": "ferromagnetic", "kind_of_order_is_decided_in_this_method": false, "net_moment_μB_per_formula_unit": 12.0, "formation_energy_with_spin_orbit_eV_per_atom": -1.478, "band_gap_with_spin_orbit_eV": 0.0, "states_at_fermi_level_with_spin_orbit_per_eV_per_atom": 0.71, "dimensions_of_bonding": 3, "is_polar": false, "nearest_neighbours_Å": {"Cr–Se": 2.6, "Pu–Se": 2.84, "K–Se": 3.25}, "neighbours": {"K": "6 Se (2 at 3.25, 2 at 3.29 and 2 at 3.33 Å)", "Cr": "6 Se (2 at 2.60 and 4 at 2.62 Å) [CrSe₆ octahedron]", "Pu": "6 Se (2 at 2.84 and 4 at 2.87 Å) [PuSe₆ octahedron, angles 79 to 97°]", "Se1": "1 Cr at 2.60 Å, 2 Pu at 2.87 Å and 2 K at 3.25 Å", "Se2": "1 Cr at 2.62 Å, 2 Pu at 2.84 and 2.87 Å and 2 K at 3.29 and 3.33 Å"}, "shortest_distances_of_other_pairs_Å": {"Pu–Pu": 3.94, "Cr–Pu": 3.95, "K–K": 3.98}, "lowest_mixture_of_other_formulas": [{"formula": "KPuSe2", "space_group": "R-3m", "share_of_atoms": 0.545, "formation_energy_eV_per_atom": -1.837, "structure_is_from": "Alexandria"}, {"formula": "KCr3Se5", "space_group": "C2/m", "share_of_atoms": 0.273, "formation_energy_eV_per_atom": -0.995, "structure_is_by_analogy": true}, {"formula": "KPu2Se6", "space_group": "Immm", "share_of_atoms": 0.136, "formation_energy_eV_per_atom": -1.406, "structure_is_by_analogy": true}, {"formula": "PuSe2", "space_group": "P2_1/c", "share_of_atoms": 0.045, "formation_energy_eV_per_atom": -1.658, "structure_is_by_analogy": true}], "energy_above_that_mixture_meV_per_atom": 64}, "notes_on_the_results": {"notes": ["Through its 6 Se, Cr shares edges with 6 Pu. Through its 6 Se, Pu shares edges with 3 Cr and 3 Pu. That count leaves out K.", "The formation energy is relative to bcc K, antiferromagnetic bcc Cr, distorted δ-Pu (not its usual form, antiferromagnetic in r²SCAN+rVV10, unlike the real metal) and trigonal Se.", "The magnetic order is undecided, since the lowest states are too close to rank with confidence.", "Any gap is under 0.05 eV. Its Fermi level lies less than 0.1 eV above a gap of about 0.4 eV, with 1 electron between them for every 11 atoms. r²SCAN puts the filled 5f levels of plutonium too high and the empty ones too low, which can close a gap, and then makes its magnetic order unreliable."]}, "run_times": {"relaxation_and_ground_state": ["The learned potential PET-OMat, first guess at the structure, which DFT may not use (11 atoms): 7 s on 4 vCPUs (Intel Xeon).", "r²SCAN+rVV10 single point (11 atoms, 30 k-points, spin-polarised): 66 s on 4 vCPUs (AMD EPYC).", "r²SCAN+rVV10 single point, 16 runs (spin-polarised): from 93 s (11 atoms, 180 k-points, light settings) to 18 min (22 atoms, 90 k-points, light settings) on 16 vCPUs (Intel Xeon), summing to 70 min.", "r²SCAN+rVV10 relaxation (11 atoms, 135 k-points, spin-polarised, 6 steps): 6.9 min on 16 vCPUs (Intel Xeon).", "r²SCAN+rVV10 single point with band energies, 3 runs (11 atoms, 294 k-points, spin-polarised): from 3.7 min (bands at 15 k-points) to 5.3 min (bands at 29 k-points) on 16 vCPUs (Intel Xeon), summing to 14 min.", "r²SCAN+rVV10 single point with density of states (11 atoms, 63 k-points, 504-point k-mesh for the density of states, spin-polarised): 2.1 min on 16 vCPUs (Intel Xeon).", "r²SCAN+rVV10+SOC single point with density of states (11 atoms, 63 k-points, 504-point k-mesh for the density of states): 8.9 min on 16 vCPUs (Intel Xeon).", "Together these used 27 vCPU-hours."]}}